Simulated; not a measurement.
{"formula": "ScCrN2", "space_group": "R-3m", "property": "lattice thermal conductivity", "of": {"temperature_K": 600}, "method": {"name": "the phonons' Boltzmann equation with three-phonon, four-phonon and isotope scattering but none by spins, and wave-like tunnelling between branches, on forces from r²SCAN", "program": "The DFT code, phono3py 4.13 and FourPhonon 1.3, with our own scripts for the force constants", "known_error": "In our test of r²SCAN near 300 K on 44 crystals that are bonded in three dimensions, it lay typically 13% above single crystals' measured values and 50% above polycrystals', and one in ten was off by a factor of 2. None of those was a metal or a magnet, or held hydrogen."}, "notes": ["The conductivity is a mean over directions, for the perfect lattice as it is at 0 K, whether or not that survives to this temperature.", "The force constants were fitted to the forces in 40 randomly displaced supercells, with Born charges found by perturbation theory with PBEsol+U, on the crystal as relaxed in that, with a U of 2.8 eV on Cr.", "The strongest bonds set the cubic forces' share, which says little of a loosely held atom.", "The carriers' medians are weighted by the heat that each mode carries, and that of the free path needn't be the product of the other two. These medians follow whichever modes still carry the heat, so more scattering can raise them.", "Branches are counted from the lowest at each wavevector.", "The phonons' mesh has 3,249 wavevectors, and a listed mode's share of the heat is that of all its equivalent wavevectors together. The modes nearest Γ also stand for the longer waves that the mesh misses, so their shares, and those of the lowest frequencies, depend on the mesh.", "Tunnelling between branches is in the conductivity, and is left out of the shares of the heat and of the medians.", "The grains' walls are taken to scatter every phonon. The values by axis within one grain include tunnelling.", "The crystal is taken as perfectly ordered, and any mixing of its elements on one kind of site, as in a solid solution, would usually lower the conductivity, and greatly if their masses differ widely.", "The heat capacity and the diffusivity too are the vibrations' alone.", "Wavevectors q are in the reciprocal axes of the conventional cell.", "The remaining notes are on the crystal's structure and ground state.", "r²SCAN can choose the wrong magnetic order, or give one to a crystal that really has none."], "caution": "The crystal's structure or ground state is in some doubt; see the notes after the results.", "structure": {"cell": {"a": 3.064, "c": 14.709}, "sites": [["Sc", "3a", 0, 0, 0], ["Cr", "3b", 0, 0, 0.5], ["N", "6c", 0, 0, 0.2449]], "relaxed_in": "r²SCAN", "starting_structure": "a calculated one from the Alexandria database"}, "values": {"conductivity_W_per_m_K": 19, "conductivity_by_axis_W_per_m_K": {"a": 20, "b": 20, "c": 17}, "isotopically_pure_conductivity_W_per_m_K": 19, "conductivity_in_100_nm_grains_W_per_m_K": 13, "conductivity_by_axis_within_one_100_nm_grain_W_per_m_K": {"a": 14, "b": 14, "c": 10}, "frequency_below_which_heat_is_carried_in_100_nm_grains_cm-1": {"50%": 190, "90%": 395}, "percent_of_heat_by_the_lowest_three_branches_in_100_nm_grains": 67, "lattice_thermal_diffusivity_mm2_per_s": 5.0, "isochoric_heat_capacity_MJ_per_m3_K": 3.8, "heat_carriers": {"median_free_path_nm": 30, "median_speed_km_per_s": 5.0, "median_lifetime_ps": 5.9, "percent_of_heat_capacity_that_carries_half_the_heat": 1.4}, "frequency_below_which_heat_is_carried_cm-1": {"50%": 157, "90%": 363}, "percent_of_heat_by_frequency_cm-1": {"0 to 100": 31, "100 to 150": 16, "150 to 200": 20, "200 to 250": 11, "250 to 300": 6, "300 to 350": 4, "350 to 400": 5, "400 to 450": 1, "over 450": 5}, "percent_of_heat_by_branch": {"1": 22, "2": 27, "3": 28, "4": 4, "5": 7, "6": 8, "7 to 12": 5}, "modes_that_carry_the_most_heat": [{"branch": 3, "at": "q = (0, 0, 1/3)", "equivalent_wavevectors": 2, "frequency_cm-1": 73, "speed_km_per_s": 9.5, "lifetime_ps": 79, "percent_of_heat": 5.3}, {"branch": 3, "at": "q = (1/19, 0, 0)", "equivalent_wavevectors": 6, "frequency_cm-1": 65, "speed_km_per_s": 9.8, "lifetime_ps": 27, "percent_of_heat": 4.4}, {"branch": 2, "at": "q = (0, 1/19, 1/3)", "equivalent_wavevectors": 6, "frequency_cm-1": 61, "speed_km_per_s": 5.9, "lifetime_ps": 52, "percent_of_heat": 3.1}, {"branch": 3, "at": "q = (0, 1/19, 1/3)", "equivalent_wavevectors": 6, "frequency_cm-1": 94, "speed_km_per_s": 9.2, "lifetime_ps": 16, "percent_of_heat": 2.3}, {"branch": 1, "at": "q = (1/19, 1/19, 0)", "equivalent_wavevectors": 6, "frequency_cm-1": 67, "speed_km_per_s": 5.7, "lifetime_ps": 40, "percent_of_heat": 1.8}, {"branch": 1, "at": "q = (1/19, 0, 1/3)", "equivalent_wavevectors": 6, "frequency_cm-1": 56, "speed_km_per_s": 5.4, "lifetime_ps": 33, "percent_of_heat": 1.7}, {"branch": 2, "at": "q = (1/19, 0, 1/3)", "equivalent_wavevectors": 6, "frequency_cm-1": 61, "speed_km_per_s": 5.8, "lifetime_ps": 28, "percent_of_heat": 1.6}, {"branch": 1, "at": "q = (2/19, 0, 1/3)", "equivalent_wavevectors": 6, "frequency_cm-1": 86, "speed_km_per_s": 5.3, "lifetime_ps": 45, "percent_of_heat": 1.6}], "heat_capacity_weighted_anharmonic_linewidth_percent_of_frequency": 1.6, "cubic_forces_at_classical_thermal_displacements_percent_of_harmonic": 15, "four_phonon_percent_of_heat_carrying_phonons_scattering": 8, "tunnelling_percent_of_conductivity": 1}, "ground_state": {"method": "r²SCAN", "program": "dft", "energy_above_hull_meV_per_atom": 0, "magnetic_order": "antiferromagnetic"}, "notes_on_the_results": {"notes": ["The forces are those of the antiferromagnetic state that was calculated, at 0 K. Its spins then have less symmetry than the crystal, so the fit averages the force constants over their domains, and misses the harmonic forces by 5.7%. Heat that the spins carry is left out, and so is their scattering of phonons. That scattering would lower the lattice's part, above all where the spins are disordered. In our test at 300 K, MnF₂, MnO and MnTe, and NiO and Fe₂O₃ with a U, came out at 0.7 to 1.4 times their measured conductivities, but Cr₂O₃ at 3.4 times.", "The conductivity would be 9% higher without four-phonon scattering, and 1% lower in the relaxation-time approximation.", "Our own correction for the longest sound waves, which phono3py's mesh samples poorly, gives 10% of the conductivity.", "By the fitted force constants, the lowest optical mode at Γ is 224 cm⁻¹, moving the atoms mostly perpendicular to c, with 56% of its kinetic energy on Sc and 44% on Cr; and the lowest mode of the waves that double the cell, at q = (0, 0, 3/2), is 169 cm⁻¹, moving the atoms mostly perpendicular to c, with 88% of its kinetic energy on Cr and 12% on N. A mode can be low because its atoms are heavy, so these shares needn't show which atom is held most loosely.", "A separate calculation of its harmonic spectrum, by frozen waves, found no imaginary mode at its own wavevectors.", "The remaining notes are on the crystal's structure and ground state.", "A non-collinear magnetic order, of which none was calculated, is likely to be lower.", "In its magnetic order, a distortion shifts atoms by up to 0.04 Å, which is averaged out in the structure that is given.", "Without a U, the gap in r²SCAN of a compound with moments on an open d shell can be several times too narrow."]}, "run_times": {"this_property": ["Drawing of randomly displaced supercells: 1 s on 4 vCPUs (Intel Xeon).", "r²SCAN single point, 44 runs (spin-polarised): from 13 s (48 atoms, 2×2×2 k-mesh) to 90 s (80 atoms, 3×3×3 k-mesh) on 16 vCPUs (AMD EPYC), summing to 21 min.", "PBEsol+U single point (16 atoms, 60 k-points, spin-polarised): 8 s on 4 vCPUs (AMD EPYC).", "PBEsol+U single point (16 atoms, 216 k-points, spin-polarised): 10 s on 16 vCPUs (AMD EPYC).", "PBEsol+U relaxation (16 atoms, 60 k-points, spin-polarised, 6 steps): 12 s on 16 vCPUs (AMD EPYC).", "PBEsol+U single point with band energies, 3 runs (16 atoms, 216 k-points, spin-polarised): from 9 s (bands at 45 k-points) to 18 s (bands at 146 k-points) on 16 vCPUs (AMD EPYC), summing to 36 s.", "PBEsol+U DFPT permittivity and Born charges with their ground state (16 atoms, 120 k-points, 448-point k-mesh for the density and further k-points of its own for the field's response, spin-polarised): 2.1 min on 16 vCPUs (AMD EPYC).", "phono3py and FourPhonon, phonon Boltzmann transport with three-phonon scattering and randomly sampled four-phonon processes, after a fit of force constants to given forces (4 atoms, 3,249 three-phonon q-points): 2.8 min on 16 vCPUs (AMD EPYC).", "Together these used 7.2 vCPU-hours."]}}